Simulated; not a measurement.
{"formula": "Fe2Cr(PO4)3", "space_group": "R-3c", "property": "effective masses", "method": {"name": "r²SCAN+U without spin–orbit coupling or phonons, as the bare bands' conductivity masses, averaged over each edge's carriers at 300 K", "program": "The DFT code and BoltzTraP2 26.3.1"}, "notes": ["A carrier's mass is the harmonic mean over directions.", "The distance to the next band is the least at one k-point, among the states within 0.1 eV of the edge.", "The moments are held in their order, which a real crystal may have lost at 300 K. Another order, even of nearly the same energy, can halve or double a heavy mass.", "These masses can depend strongly on the U, and with the same U two codes differed by a quarter in one of our tests. Real carriers in such a crystal may hop as small polarons, which are left out.", "Coordinates of k are in the reciprocal axes of the conventional cell.", "The remaining notes are on the crystal's structure and ground state.", "In our tests on oxides, the gap in r²SCAN with a U missed measured ones by 0.5 eV on average, and was about as often too wide as too narrow.", "r²SCAN+U can choose the wrong magnetic order, or give one to a crystal that really has none."], "caution": "Some of these results are doubtful; see the notes after them.", "values": {"electron_mass_mₑ": 5.9, "electron_masses_by_direction_mₑ": {"in the ab plane": 8.8, "along c": 3.6}, "electron_density_of_states_mass_mₑ": 12, "effective_density_of_conduction_states_at_300_K_per_cm3": 1e+21, "conduction_bottom_at": "zone-boundary point k = (0, 0.5, 1)", "distance_to_the_next_conduction_band_of_its_spin_eV": 0.0, "hole_mass_mₑ": 7.0, "hole_masses_by_direction_mₑ": {"in the ab plane": 7.2, "along c": 6.5}, "hole_density_of_states_mass_mₑ": 12, "effective_density_of_valence_states_at_300_K_per_cm3": 1.1e+21, "valence_top_at": "zone-boundary point k = (0.5, 0, 0.5)", "distance_to_the_next_valence_band_of_its_spin_eV": 0.0}, "structure": {"cell": {"a": 8.548, "c": 20.001}, "sites": [["Fe", "12c", 0, 0, 0.1464], ["Cr", "6b", 0, 0, 0], ["P", "18e", 0.2999, 0, 0.25], ["O", "36f", 0.0076, 0.1748, 0.9289], ["O", "36f", 0.0128, 0.2067, 0.3122]], "relaxed_in": "r²SCAN+U (U = 2.5 eV on Fe and 1 eV on Cr)", "starting_structure": "a calculated one from the Materials Project"}, "ground_state": {"method": "r²SCAN+U", "program": "dft", "energy_above_hull_meV_per_atom": 42, "magnetic_order": "antiferromagnetic"}, "notes_on_the_results": {"on_the_method": {"known_error": "We have no test on magnets or on bands as narrow as its electrons' and holes', whose masses depend strongly on the functional and the U, and whose real carriers often hop as small polarons."}}, "run_times": {"this_property": ["r²SCAN+U single point with band energies, 5 runs (36 atoms, 98 k-points, spin-polarised): from 23 s (bands at 23 k-points) to 2.9 min (bands at 320 k-points) on 16 vCPUs (AMD EPYC), summing to 10 min.", "BoltzTraP2, band interpolation and Boltzmann transport (36 atoms, 36 bands, 440 irreducible k-points): 13 s on 4 vCPUs (AMD EPYC).", "Together these used 2.7 vCPU-hours."]}}